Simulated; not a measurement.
{"formula": "TlPbSnBr6", "space_group": "P-31c", "property": "Bader charges", "method": {"name": "r²SCAN+rVV10, with Bader's analysis of the density", "program": "our DFT code", "known_error": "In our tests on over 100 crystals, our DFT code's and VASP's mean charges of an element differed by 0.01 e in the median, and by about 0.3 e at most, in perchlorates, where our DFT code's match a calculation with all the electrons."}, "notes": ["A Bader charge is not an oxidation state: in a salt it's usually smaller, and in an alloy it also counts how the atoms share the space.", "Our own script averages the atoms' charges, and gives any maximum of the density on a bond between two like atoms of a non-metal or metalloid to those atoms.", "The values leave out spin–orbit coupling.", "The remaining notes are on the crystal's structure and ground state.", "Without spin–orbit coupling, the gap in r²SCAN+rVV10 of a compound of Pb, Bi or Po can be far wider than the real one, as it is in PbTe and Bi₂Te₃.", "r²SCAN+rVV10 can choose the wrong magnetic order, or give one to a crystal that really has none."], "caution": "The crystal's structure or ground state is in some doubt; see the notes after the results.", "structure": {"cell": {"a": 7.476, "c": 13.599}, "sites": [["Tl", "2b", 0, 0, 0], ["Pb", "2c", "1/3", "2/3", 0.25], ["Sn", "2d", "2/3", "1/3", 0.25], ["Br", "12i", 0.025, 0.3759, 0.6283]], "relaxed_in": "r²SCAN+rVV10", "starting_structure": "a calculated one from the Alexandria database"}, "values": {"mean_charges_e": {"Tl": 0.72, "Pb": 1.21, "Sn": 1.44, "Br": -0.56}, "mean_basin_volumes_Å3": {"Tl": 32.4, "Pb": 25.7, "Sn": 18.7, "Br": 40.7}}, "ground_state": {"method": "r²SCAN+rVV10", "program": "our DFT code", "energy_above_hull_meV_per_atom": 100, "magnetic_order": "antiferromagnetic"}, "notes_on_the_results": {"notes": ["The basins leave out 2% of the cell, where the density is under 0.001 electrons per bohr³.", "The remaining notes are on the crystal's structure and ground state.", "The ground state's band edges weren't searched for again with spin–orbit coupling, so its gap with that may be too wide."]}, "run_times": {"this_property": ["Our DFT code, r²SCAN+rVV10 single point with Bader charges (36 atoms, 96 k-points, spin-polarised): 3.9 min on 16 vCPUs (Intel Xeon)."]}}